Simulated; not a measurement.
{"formula": "SrMnF5", "space_group": "C2/c", "property": "magnetocrystalline anisotropy and orbital moments", "method": {"name": "r²SCAN with spin–orbit coupling, in the projected form, by second variation, without the spins' canting", "program": "dft", "known_error": "Our tests hardly cover such a crystal, and so don't give its error. r²SCAN has no unique form for spins that can tilt. On 60 random magnets with small cells, in the DFT code but with older PAW data and coarser k-meshes, the spin–orbit part in its multicollinear form, which we trust less, differed from the projected form's by a median of 21%, and had the other sign for 6."}, "notes": ["These values belong to the calculated collinear order, which may well not be the real one, and another order would have others.", "In the calculated order, spins are opposed in all of the Mn–Mn pairs at 3.73 Å and in none at 5.37 Å. The real crystal's pattern can be another.", "Spin–orbit coupling is added to the collinear state by second variation. In r²SCAN the spin moments within atomic spheres are Mn ±3.22 μB. This calculation leaves out the U, so its moments and gap differ from the ground state's. Without spin–orbit coupling, and on a rough k-mesh, the gap is about 1.7 eV.", "None of the insulators with first-row d³ or high-spin d⁵ ions that we set against measurement had a measured anisotropy over 0.3 meV per magnetic atom. Where the calculated one was larger, PBE and r²SCAN have differed by as much as a factor of two or three.", "The anisotropy is for 0 K, and includes the dipolar energy. We haven't tested the orbital moments against measurements.", "The remaining notes are on the crystal's structure and ground state.", "In our tests on five chlorides and bromides, the gap in r²SCAN with a U was up to 1.5 eV too narrow. We have tested no fluoride, whose gap may be several eV too narrow.", "r²SCAN+U can choose the wrong magnetic order, or give one to a crystal that really has none."], "caution": "Some of these results are doubtful; see the notes after them.", "values": {"anisotropy_constant_MJ_per_m3": 0.58, "anisotropy_energy_meV_per_magnetic_atom": 0.36, "easy_axis": "[−0.12 0 1]", "hard_axis": "b", "direction_is_clear_of_the_known_error": null, "orbital_moments_μB": {"spins along [−0.12 0 1]": {"Mn": -0.02}, "spins along [1 0 0.23]": {"Mn": -0.008}}}, "structure": {"cell": {"a": 6.249, "b": 8.725, "c": 7.459, "beta": 100.32}, "sites": [["Sr", "4e", 0, 0.3832, 0.25], ["Mn", "4a", 0, 0, 0], ["F", "4e", 0, 0.1064, 0.25], ["F", "8f", 0.1128, 0.1778, 0.6062], ["F", "8f", 0.2048, 0.4382, 0.995]], "relaxed_in": "r²SCAN+U (U = 1.7 eV on Mn)", "starting_structure": "a calculated one from the Alexandria database"}, "ground_state": {"method": "r²SCAN+U", "program": "dft", "energy_above_hull_meV_per_atom": 10, "magnetic_order": "antiferromagnetic"}, "notes_on_the_results": {"notes": ["These values may be far off, even in sign, since it is an insulator whose Mn has 4 of one spin's d orbitals, and none of the other's, over 80% full.", "The easiest direction comes out as [−0.12 0 1]. Spins along [1 0 0.23] cost 0.359 meV per magnetic atom more, and along b, the hardest, 0.472. The barrier between the first two is K = 0.58 MJ/m³.", "In meV per magnetic atom, the energy along [1 0 0.23] less that along [−0.12 0 1] is made of +0.41 from spin–orbit coupling in second variation and −0.06 from the dipolar fields between the atoms (without a sample's shape). Half the change in each element's spin–orbit energy is Sr +0.00, Mn +0.44, F −0.02. That splits what two elements cause together equally between them, and would add up to the first part if second order were exact.", "Orbital moments are means over a site's atoms, projected on orthogonalised (Löwdin) atomic orbitals, in second variation, and positive where parallel to the atom's spin.", "The dipolar part is summed over the spin density of the run without spin–orbit coupling. It leaves out each atom's field on itself, taking an atom to be all the points that lie nearest to it. With touching spheres as the atoms, it would be −0.04 meV per magnetic atom, in place of −0.06.", "In its projected form, r²SCAN sees the spin density only along the direction that is being tested, so a tilt of the spins away from that direction has no exchange field. Symmetry lets the spins cant when they lie along some of these directions. The projected form leaves out the energy of that canting, which can exceed the whole anisotropy, and reverse its sign. Second variation in the multicollinear form, which includes canting but can also give an ion a false anisotropy, above all one of spin ½, would make the whole energy along [1 0 0.23] less that along [−0.12 0 1] +0.365 meV per magnetic atom, in place of +0.359.", "The finest k-mesh has 360 points, with a smearing of 0.05 eV. The directions are compared by their free energies at that smearing. The PAW data and the cutoff, of 627 eV, are the defaults of the DFT code.", "The remaining notes are on the crystal's structure and ground state.", "The crystal lies 10 meV per atom above another structure of this formula, one built by analogy with a form of CaMnF₅, in space group C2/c too but with its atoms arranged differently."]}, "run_times": {"this_property": ["r²SCAN single point (14 atoms, 45 k-points, spin-polarised): 33 s on 4 vCPUs (Intel Xeon).", "NumPy and SciPy, dipolar sum over the spin density: 15 s on 4 vCPUs (Intel Xeon).", "r²SCAN single point with force-theorem magnetic anisotropy, continued from the converged state, 2 runs (14 atoms, 45 k-points, 360-point k-mesh for the non-self-consistent bands, spin-polarised): 5.5 to 7.1 min each on 4 vCPUs (Intel Xeon).", "Together these used 54 vCPU-minutes."]}}